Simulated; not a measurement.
{"formula": "SrLaZnRuO6", "space_group": "Pc", "property": "orbital make-up of the electronic states", "method": {"name": "r²SCAN, with Löwdin's projections of the states", "program": "our DFT code", "known_error": "In our tests on 61 crystals, our DFT code and VASP agreed within 0.05 eV on a centre and 1 point on a share nine times in ten, but another choice of orbitals often changes a share by 10 to 60% of itself, and typically moves a centre by 0.1 eV, or by 0.3 for an early metal's d and 0.7 for a metal's p."}, "notes": ["Our DFT code projects the states on free atoms' orbitals, made orthogonal by Löwdin's method, and our own script averages over energy, so counts and shares are approximate.", "A shell's centre is the mean energy of the middle 80% of its filled states, over all its element's atoms, and its marks are the means around their 10% and 90% points. Its count includes its share of the bonds, so a formally empty shell has one too.", "What a shell has below the lowest energy that is counted, as in the 2s bands of N, O and F, is left out, so its count can be short.", "In our tests against measurement (in arXiv:1505.05245 and arXiv:2007.11150), r²SCAN put the d states of Zn and Cd 1.6 to 3.2 eV too high.", "Energies are from the valence-band top, and states are counted down to −12 eV, or −17 for Zn 3d. A shell may have gaps between its marks, so its centre is a mean and needn't be a level. Weight in a distant band can pull a mark far out, and the centre too.", "The shares of the highest filled and the lowest empty state are means over any states that are degenerate with them. Those within 0.3 eV can differ, since a flatter band nearby can outweigh that state.", "The rest of the states lies in shells that aren't named, such as most elements' outer s, or in no orbital, as between the atoms. Most metals' empty p shells aren't projected on, so their neighbours' counts and shares take in part of that weight.", "The empty d shell of Sr is projected on for the shares, and not for the counts.", "The d shells of Sr and La are wide enough to take in part of the neighbours' states, so their weight in the filled states can be too high.", "The f shell of La is empty in the free atom, so its count is mixed in from other states, and its weight in the filled states depends much on the projection.", "The remaining notes are on the crystal's structure and ground state.", "r²SCAN can choose the wrong magnetic order, or give one to a crystal that really has none."], "caution": "The crystal's structure or ground state is in some doubt; see the notes after the results.", "structure": {"cell": {"a": 5.588, "b": 5.617, "c": 9.661, "beta": 125.26}, "sites": [["Sr", "2a", 0, 0.2193, 0], ["La", "2a", 0.4882, 0.2883, 0.5012], ["Zn", "2a", 0.7449, 0.2446, 0.2506], ["Ru", "2a", 0.2448, 0.2488, 0.75], ["O", "2a", 0.0073, 0.4623, 0.7838], ["O", "2a", 0.0833, 0.0323, 0.2892], ["O", "2a", 0.42, 0.4791, 0.2128], ["O", "2a", 0.4849, 0.0457, 0.7101], ["O", "2a", 0.5497, 0.2673, 0.9919], ["O", "2a", 0.9237, 0.2389, 0.5072]], "relaxed_in": "r²SCAN", "starting_structure": "a calculated one from the Materials Project"}, "values": {"filled_shells": {"La 5d": {"electrons_per_atom": 1.2, "centre_eV": -3.16, "lower_mark_eV": -5.6, "upper_mark_eV": -1.1}, "La 4f": {"electrons_per_atom": 0.2, "centre_eV": -2.18, "lower_mark_eV": -4.7, "upper_mark_eV": -0.7}, "Zn 3d": {"electrons_per_atom": 9.9, "centre_eV": -4.85, "lower_mark_eV": -5.9, "upper_mark_eV": -2.5}, "Ru 4d": {"electrons_per_atom": 5.5, "centre_eV": -4.03, "lower_mark_eV": -6.1, "upper_mark_eV": -0.2}, "O 2p": {"electrons_per_atom": 5.0, "centre_eV": -2.64, "lower_mark_eV": -5.6, "upper_mark_eV": -0.8}}, "shares_within_0.3_eV_of_the_valence_band_top_percent": {"O 2p": 55, "Ru 4d": 37, "La 5d": 2, "Sr 4d": 1, "Zn 3d": 1, "La 4f": 1, "the rest": 3}, "shares_within_0.3_eV_of_the_conduction_band_bottom_percent": {"Ru 4d": 62, "O 2p": 31, "La 5d": 2, "Sr 4d": 1, "La 4f": 1, "the rest": 3}, "shares_of_the_highest_filled_state_percent": {"O 2p": 57, "Ru 4d": 36, "Sr 4d": 1, "Zn 3d": 1, "La 5d": 1, "La 4f": 1, "the rest": 3}, "shares_of_the_lowest_empty_state_percent": {"Ru 4d": 63, "O 2p": 28, "La 5d": 3, "Sr 4d": 1, "La 4f": 1, "the rest": 4}}, "ground_state": {"method": "r²SCAN", "program": "our DFT code", "energy_above_hull_meV_per_atom": 0, "magnetic_order": "antiferromagnetic"}, "notes_on_the_results": {"notes": ["The remaining notes are on the crystal's structure and ground state.", "Without a U, the gap in r²SCAN of a compound with moments on an open d shell can be several times too narrow.", "The ground state leaves out spin–orbit coupling, which is strong on Ru, and can change or remove the moments, and with them the order and any gap."]}, "run_times": {"this_property": ["Our DFT code, r²SCAN single point with density of states, 2 runs (40 atoms, 4×4×4 k-mesh, 448-point k-mesh for the density of states, spin-polarised): 7.3 to 7.5 min each on 16 vCPUs (AMD EPYC).", "Of these, the runs added for the analysis of the shells (methods run: r²SCAN) used 2.0 vCPU-hours.", "Of these, the runs added for the analysis of the band edges (methods run: r²SCAN) used 2.0 vCPU-hours.", "A calculation may also rest on runs that weren't added for it."]}}